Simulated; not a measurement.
{"formula": "Na8P2S", "space_group": "C2/m", "property": "spin–orbit splittings at the band edges", "method": {"name": "r²SCAN with spin–orbit coupling", "program": "dft", "known_error": "In our tests on 11 semiconductors with no atom heavier than tellurium, r²SCAN's split-off energies were typically 5% under the measured ones (in Carrier and Wei, arXiv:cond-mat/0403409), while its gaps are usually too narrow, and its spin splittings have had only one test against measurement (Sakano et al., arXiv:1205.3005)."}, "notes": ["The bands, and so the gap, were made self-consistent with spin–orbit coupling, with no atom moved.", "The crystal has an inversion, which with time reversal keeps every level twofold, so no band's spins are split.", "Coordinates of k are in the reciprocal axes of the conventional cell."], "structure": {"cell": {"a": 16.834, "b": 4.789, "c": 6.702, "beta": 112.78}, "sites": [["Na", "4i", 0.1005, 0, 0.4333], ["Na", "4i", 0.1659, 0, 0.9469], ["Na", "4i", 0.2849, 0, 0.6936], ["Na", "4i", 0.4834, 0, 0.2283], ["P", "4i", 0.333, 0, 0.3278], ["S", "2a", 0, 0, 0]], "relaxed_in": "r²SCAN", "starting_structure": "a calculated one from the Alexandria database"}, "values": {"r²SCAN_gap_without_the_coupling_eV": 0.94, "r²SCAN_gap_with_the_coupling_eV": 0.94, "valence_top_at": "zone-boundary point k = (1, 0, 0)", "conduction_bottom_at": "Γ", "valence_spin_splitting_meV": 0, "valence_spin_splitting_coefficient_α_eV_Å": 0, "conduction_spin_splitting_meV": 0, "conduction_spin_splitting_coefficient_α_eV_Å": 0}, "ground_state": {"method": "r²SCAN", "program": "dft", "energy_above_hull_meV_per_atom": 33, "magnetic_order": "none"}, "notes_on_the_results": {"notes": ["Without the coupling, neither edge is a threefold level that lies clear of the other bands, so no split-off energy is given.", "The remaining notes are on the crystal's structure and ground state.", "At its size, the gap in r²SCAN is typically 20 to 40% too narrow, by our tests, and can be under half the real one."]}, "run_times": {"this_property": ["r²SCAN+SOC single point with band energies (11 atoms, 64 k-points, with a search for the band edges over many further k-points): 23 s on 16 vCPUs (Intel Xeon)."]}}